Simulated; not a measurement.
{"formula": "Fe3Se4", "space_group": "C2/m", "property": "altermagnetism and spin splitting", "method": {"name": "r²SCAN", "program": "dft", "known_error": "Its classing of a given order agreed with a second analysis for all 137 antiferromagnets in our tests, so it is as sure as the calculated order and structure."}, "notes": ["These values belong to the calculated collinear order, which may well not be the real one, and another order would have others.", "The remaining notes are on the crystal's structure and ground state.", "A real form can lie above another if it is made at high pressure or temperature. DFT can also misrank two forms, as r²SCAN puts rutile above anatase, and hcp Co above bcc.", "Without a U, r²SCAN can turn an insulating sulfide or selenide with moments into a metal, as r²SCAN did GaV₄S₈ in our tests, though most such metals had no gap in HSE06 either.", "r²SCAN can give a metal moments that are too large, or that the real one lacks, and can choose the wrong order."], "caution": "The crystal's structure or ground state is in some doubt; see the notes after the results.", "structure": {"cell": {"a": 14.853, "b": 3.445, "c": 7.17, "beta": 128.33}, "sites": [["Fe", "2a", 0, 0, 0], ["Fe", "4i", 0.227, 0, 0.3106], ["Se", "4i", 0.1226, 0, 0.4731], ["Se", "4i", 0.3764, 0, 0.0098]], "relaxed_in": "r²SCAN", "starting_structure": "a measured one from the Crystallography Open Database"}, "values": {"is_altermagnet": false, "largest_spin_moment_within_a_sphere_μB": 3.27}, "measured": ["Measured: ordered moment 2.27 μB (monoclinic Cr3S4 type, powder, for Fe, 4.2 K, neutron diffraction).", "Measured: ordered moment 2.89 μB (monoclinic Cr3S4 type, powder, for Fe, 4.2 K, neutron diffraction).", "Measured: ordered moment 2.89 μB (monoclinic, pseudo NiAs type, powder, for Fe, 4.2 K, Fe(1) site, 2(c), neutron diffraction)."], "ground_state": {"method": "r²SCAN", "program": "dft", "energy_above_hull_meV_per_atom": 83, "magnetic_order": "antiferromagnetic"}, "notes_on_the_results": {"notes": ["In the calculated order, spins are parallel out to 2.65 Å, and opposed in half of the Fe2–Fe2 pairs at 2.92 Å and in all of the Fe1–Fe1 pairs at 3.45 Å. An element's sites are numbered as they come in the structure. The real crystal's pattern can be another.", "It isn't an altermagnet, since a translation takes one spin's atoms to the other's, which makes the two spins' bands the same at every k-point. None of the orders that were searched is one.", "The remaining notes are on the crystal's structure and ground state.", "The crystal's relaxation moved far from the starting structure.", "Its volume ends 16% larger and its cell's a ends 17% longer than in the measured structure from which it began, which is beyond the usual error.", "Another structure of this formula, one built by analogy with a form of Co₃Se₄, in space group Fd-3m, lies 26 meV per atom below the crystal.", "Another structure of this formula, a measured one (COD 1527086) in space group C2/m too but with its atoms arranged differently, lies 13 meV per atom above the crystal.", "In its magnetic order, a distortion strains the crystal by up to 0.3% and shifts atoms by up to 0.04 Å, which is averaged out in the structure that is given."]}}